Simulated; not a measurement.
{"formula": "La2PtGe", "space_group": "P2_1/m", "property": "electric field gradients and quadrupole couplings", "method": {"name": "r²SCAN", "program": "dft", "known_error": "These runs use's own PAW data, which differ from the ground state's."}, "notes": ["The gradients are for atoms at rest. Vzz is the tensor's principal value of largest size. A coupling is the size of eQVzz/h, for the isotope's tabulated quadrupole moment Q (Stone, IAEA, INDC(NDS)-0833, 2021). A site's number counts its element's sites in the structure's order.", "Spin–orbit coupling is left out, which can move the gradients at and beside Pt. In our tests it moved some heavy elements' by next to nothing, and Bi's in Bi₂Se₃ by over half.", "We haven't compared a gradient at Pt with measurement, so the known error doesn't cover it."], "caution": "Some of these results are doubtful; see the notes after them.", "structure": {"cell": {"a": 6.086, "b": 4.451, "c": 8.441, "beta": 110.53}, "sites": [["La", "2e", 0.2279, 0.25, 0.4435], ["La", "2e", 0.2274, 0.25, 0.9156], ["Pt", "2e", 0.6612, 0.25, 0.2928], ["Ge", "2e", 0.6677, 0.25, 0.7947]], "relaxed_in": "r²SCAN", "starting_structure": "a calculated one from the Alexandria database"}, "values": {"sites": {"La1": {"Vzz_1e21_V_per_m2": -3.3, "asymmetry": 0.59, "isotope": "139La", "quadrupole_coupling_size_MHz": 16.4, "highest_NQR_line_MHz": 3.39}, "La2": {"Vzz_1e21_V_per_m2": -3.97, "asymmetry": 0.86, "isotope": "139La", "quadrupole_coupling_size_MHz": 19.8, "highest_NQR_line_MHz": 3.91}, "Pt": {"Vzz_1e21_V_per_m2": 39.1, "asymmetry": 0.19, "Vzz_axis": "along c"}, "Ge": {"Vzz_1e21_V_per_m2": 4.69, "asymmetry": 0.92, "isotope": "73Ge", "quadrupole_coupling_size_MHz": 22.2, "highest_NQR_line_MHz": 3.44}}}, "ground_state": {"method": "r²SCAN", "program": "dft", "energy_above_hull_meV_per_atom": 36, "magnetic_order": "none"}, "notes_on_the_results": {"notes": ["By Löwdin's projections in the DFT code, Pt's d orbitals hold 8.96 electrons, and dxy + dx²−y² − (dxz + dyz)/2 − dz² is −0.03, with z along the axis of Vzz. These counts move charge from anions to cations, so they compare only between sites with like neighbours, and to about 0.03 electron. A positive imbalance makes Vzz more positive, but uneven p orbitals, which aren't counted, often outweigh it.", "The gradient at Pt is what is left of large parts that cancel.", "At La1, La2 and Ge, a coarser mesh of k-points may change the gradient by up to a quarter, or by 0.04 × 10²¹ V/m² where it is small.", "Where the asymmetry is near 1, Vzz's sign and axis say little."]}, "run_times": {"this_property": ["r²SCAN single point with electric field gradients (8 atoms, 1,820 k-points): 82 s on 16 vCPUs (Intel Xeon).", "r²SCAN single point with electric field gradients on a coarser k-mesh as a check (8 atoms, 880 k-points): 1.9 min on 4 vCPUs (Intel Xeon).", "r²SCAN single point (8 atoms, 420 k-points): 16 s on 16 vCPUs (AMD EPYC).", "Together these used 34 vCPU-minutes."]}}